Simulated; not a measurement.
{"film": "amorphous In–Ga–Zn oxide (In:Ga:Zn = 2:1:2)", "defect": "an oxygen vacancy", "method": "Plane-wave PAW DFT in VASP 6.6.1, with the potentials In_d, Ga_d_GW, Zn, O and H, at 450 eV, in a periodic amorphous cell of about 72 metal atoms, made self-consistent at the one k-point (¼, ¼, ¼). Each run begins with a rough one in PBEsol, which in a charged cell gives a BRMIX warning, as it starts from neutral atoms. Every run is a single point at a structure that r²SCAN relaxed in our DFT code, in a cell that a learned potential had quenched. A defect's structure is a minimum from a search about one site. It needn't be the lowest there, nor its charge the stable one. The cell has one defect for about 100 O, and a uniform background cancels any charge. Its O are matched to the perfect film's by the least movement, which also names any vacant site, and a distance from the defect is from the nearest of that site and its H. r²SCAN and LAK are meta-GGAs, and HSE06 is a screened hybrid. A shift is a core electron's binding energy, as XPS sees it, less its element's mean in the perfect cell. An initial-state shift has no hole, and is that of the depth of r²SCAN's 1s level, for the metals too. A shift with the hole comes from the cost in total energy of taking an electron from one atom's O 1s, In 3d, Ga 2p or Zn 2p shell and out of the cell, while the valence electrons relax, without spin, and the atoms and the other core electrons are held. That cost less the 1s level's depth is set against its mean over eight O, or two atoms of that metal, drawn at random from the perfect cell, and the difference is added to the initial-state shift. A defect's cell is aligned with the perfect one on the levels of the half of the atoms that lie furthest from the defect. The atoms described are any hydroxyl's O, the nearest metal to any H on metal and, where electrons are trapped, the nearby metal or pair of metals whose spheres gain most s electrons in r²SCAN. Beside an H, those must also match the metals that hold the electrons in our DFT code. If that leaves no O or no metal, the most changed one is added, which is that within 4 Å whose 1s level the defect moves most, up or down. In, Ga and Zn count as bonded to O within 2.65, 2.35 and 2.5 Å, and to H within 2.45, 2.2 and 2.25, and H to O within 1.3.", "film's_making": "The film is modelled by 7 cubic, periodic and stoichiometric cells of 161 atoms, with no surface and no hydrogen of their own. A learned potential cooled each from a melt, at 10 K/ps from 1,900 to 700 K, at no pressure. 1 more of this film's cells was dropped for beginning to crystallise. r²SCAN relaxed the cells to zero pressure, though a cube keeps a shear stress of about 1 GPa, and aged them: it put a vacancy (neutral, and +2) or a proton at each O, or a hydride beside each metal atom, relaxed, undid that and relaxed again, and kept any form that was over 0.04 eV lower with no O–O or metal–metal bond. A wider search can still find lower ones. A sputtered or ALD film isn't made so, and its structure may differ.", "known_errors": "An initial-state shift can have the wrong sign beside a defect: in our first 450 or so defects, r²SCAN's hole added 0.4 to 1.0 eV at a hydroxyl, and took 0.3 to 1.0 eV from a metal with trapped electrons, 0.2 ± 0.1 from a hydride's metal and 0.1 ± 0.2 from an O beside a vacancy. Beside a charged defect that was alone, with no free carriers, the shifts would be roughly 0.2 eV higher for each positive charge and lower for each negative one, which can be 100% of them, and that isn't added. The few drawn atoms leave the zero of the shifts with a hole unsure by about 0.04 eV, or 8% of a shift of 0.5 eV. In five defects' cells, a cutoff of 600 eV or four k-points moved r²SCAN's shifts by at most 0.01 eV, or 2% of their mean size. Between gases, such shifts were within about 5% of those of PySCF with all electrons, though each metal had only two or three gases. No larger cell was tried, and no second code has repeated a film.", "lab_check": "Against hydroxyls' measured O 1s shifts in eight crystalline hydroxides and oxyhydroxides, r²SCAN's were 14% (0.16 eV) off on average, mostly too small, which passes our bar of 25%. LAK's and HSE06's were 12% off. In amorphous InGaZnO₄, ZnGa₂O₄ and ZnAl₂O₄, seven separations of O 1s from a metal's line, less the same in that metal's own oxide, were 92% (0.23 eV) off in r²SCAN, which misses that bar, though the sources themselves scatter by 0.1 to 0.3 eV. The shifts of metal–metal bonds in GaSe and InSe had the right sign and were 33% too small, but are too few for a test. No shift at a vacancy or a hydride was checked.", "series": "XPS shifts: oxygen vacancies in amorphous In–Ga–Zn oxide (In:Ga:Zn = 2:1:2)", "cell": {"name": "cell 3, site 75", "atoms_with_no_defect": "In28 Ga14 Zn28 O91", "side_Å": 12.62, "film's_density_g/cm³": 6.03}, "charge": "0", "metals_about_the_vacant_site_in_the_perfect_film": "InGa2", "atoms_within_4_Å_of_the_defect_or_described_below,_by_their_numbers_in_this_cell,_xyz_in_Å": "the vacant site: 0.00 0.00 0.00; Ga 31: 1.32 0.89 0.23; Ga 34: 0.53 -1.26 -0.88; O 82: -0.99 1.23 1.84; In 22: -2.50 0.72 0.54; O 99: -0.75 -2.59 -0.20; O 150: -0.72 -1.08 -2.42; O 102: 0.72 2.67 -0.02; O 74: 2.00 0.97 1.95; O 127: -2.14 1.72 -1.24; Ga 32: -1.07 -0.27 3.00; Zn 48: -2.25 -1.96 -1.40; O 126: 2.18 -2.08 -1.37; O 108: 3.06 1.10 -0.60; O 153: 0.78 1.57 -2.82; O 117: -2.58 -0.94 1.97; In 15: -1.35 0.94 -3.02; Zn 61: -0.48 3.11 1.52; O 89: -0.21 -1.95 2.96; O 71: -3.58 -0.81 -0.47; Zn 44: -1.08 -3.23 1.78; Zn 52: 2.70 1.19 -2.61", "atoms": [{"line": "O 1s of atom 127", "is": "the most changed O within 4 Å", "neighbours_(and_how_many_O_each_metal_has)": "Zn at 1.96 Å (4 O), In at 2.08 Å (5 O), In at 2.09 Å (6 O)", "from_the_defect_Å": 3.01, "in_the_perfect_film": "Zn at 2.00 Å (4 O), In at 2.13 Å (6 O), In at 2.13 Å (6 O), In at 2.61 Å (6 O)", "moved_from_there_Å": 0.34, "initial-state_shift_in_r²SCAN_eV": -0.32, "of_which_the_change_from_the_perfect_film_eV": -0.33, "shift_with_the_hole_eV": {"r²SCAN": -0.49, "LAK": -0.47, "HSE06": -0.5}}, {"line": "Ga 2p of atom 34", "is": "a metal with a share of the trapped electrons", "neighbours": "O at 1.91, 1.96 and 1.99 Å; nearest metal Ga at 2.54 Å", "from_the_defect_Å": 1.62, "in_the_perfect_film": "O at 1.83, 1.84, 1.90 and 1.92 Å; nearest metal Zn at 2.78 Å", "moved_from_there_Å": 0.32, "s_electrons_gained_in_r²SCAN": 0.09, "initial-state_shift_in_r²SCAN_eV": 0.54, "of_which_the_change_from_the_perfect_film_eV": 0.2, "shift_with_the_hole_eV": {"r²SCAN": 0.14, "LAK": 0.13, "HSE06": 0.14}}, {"line": "Ga 2p of atom 31", "is": "a metal with a share of the trapped electrons", "neighbours": "O at 1.85, 1.90 and 1.94 Å; nearest metal Ga at 2.54 Å", "from_the_defect_Å": 1.61, "in_the_perfect_film": "O at 1.83, 1.84, 1.85 and 1.87 Å; nearest metal Zn at 3.07 Å", "moved_from_there_Å": 0.3, "s_electrons_gained_in_r²SCAN": 0.07, "initial-state_shift_in_r²SCAN_eV": 0.11, "of_which_the_change_from_the_perfect_film_eV": 0.14, "shift_with_the_hole_eV": {"r²SCAN": -0.27, "LAK": -0.28, "HSE06": -0.29}}], "other_atoms_within_4_Å": {"columns": "the atom (and its neighbours), its distance from the defect in Å, its initial-state shift in r²SCAN, and the change in that from the perfect film, in eV", "rows": ["O 82 (InGaZn) 2.43 0.00 0.10", "In 22 (5 O, was 6 O) 2.66 -0.09 -0.13", "O 99 (GaZn3) 2.70 0.54 0.02", "O 150 (In2GaZn) 2.75 0.55 -0.03", "O 102 (Ga2Zn2) 2.77 -0.02 -0.18", "O 74 (InGa2) 2.96 -0.41 -0.15", "Ga 32 (5 O) 3.20 -0.32 0.00", "Zn 48 (4 O) 3.30 0.62 0.04", "O 126 (In3Ga) 3.31 0.09 -0.22", "O 108 (In2GaZn) 3.31 0.23 -0.17", "O 153 (InZn3) 3.32 -0.15 0.07", "O 117 (InGaZn2, was InGaZn3) 3.38 -0.44 0.08", "In 15 (6 O) 3.44 -0.08 -0.10", "Zn 61 (5 O, was 4 O) 3.49 0.09 -0.05", "O 89 (Ga2Zn) 3.55 -0.20 0.15", "O 71 (In2Zn2) 3.70 0.33 0.06", "Zn 44 (4 O, was 5 O) 3.84 -0.23 0.08", "Zn 52 (4 O, was 5 O) 3.93 0.20 0.24"]}, "initial-state_shifts_in_r²SCAN_of_the_cell's_90_O": {"mean_change_from_the_perfect_film_of_the_12_within_4_Å_eV": -0.05, "greatest_eV": {"here": 0.56, "at_the_same_sites_in_the_perfect_film": 0.59}, "number_over_+0.8_eV": {"here": 0, "at_the_same_sites_in_the_perfect_film": 0}}, "mean_seconds_for_one_hole_on_16_vCPUs,_with_the_last_two_starting_from_r²SCAN's_orbitals": {"the start in PBEsol": 181, "r²SCAN": 317, "LAK": 427, "HSE06": 2410}, "run_times": ["r²SCAN ground state, with core levels and field gradients, in VASP, 2 runs (160 to 161 atoms): 564 to 645 s each on 16 vCPUs (AMD EPYC).", "single points with a core hole in r²SCAN, then LAK, then HSE06, in VASP, 3 runs (160 atoms): 2,499 to 4,144 s each on 16 vCPUs (AMD EPYC, Intel Xeon).", "LAK ground state, with core levels and field gradients, in VASP (160 atoms): 424 s on 16 vCPUs (AMD EPYC).", "HSE06 ground state, with core levels and field gradients, in VASP (160 atoms): 2,840 s on 16 vCPUs (AMD EPYC)."]}